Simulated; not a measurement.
{"formula": "C14H17N5", "space_group": "P-1", "property": "Bader charges", "method": {"name": "r²SCAN+rVV10, with Bader's analysis of the density", "program": "our DFT code", "known_error": "In our tests on over 100 crystals, our DFT code's and VASP's mean charges of an element differed by 0.01 e in the median, and by about 0.3 e at most, in perchlorates, where our DFT code's match a calculation with all the electrons."}, "notes": ["Sites are numbered by element in the order of the structure's list, and are given only where an element's atoms differ by 0.05 e or more.", "A Bader charge is not an oxidation state: in a salt it's usually smaller, and in an alloy it also counts how the atoms share the space.", "Our own script averages the atoms' charges, and gives any maximum of the density on a bond between two like atoms of a non-metal or metalloid to those atoms.", "The remaining notes are on the crystal's structure and ground state.", "In a crystal of molecules, the gap in r²SCAN+rVV10 was typically 35 to 45% narrower than by G₀W₀ in our tests."], "values": {"mean_charges_e": {"C": 0.27, "H": 0.1, "N": -1.1}, "charges_of_unlike_sites_e": {"C1": 0.36, "C2": -0.03, "C3": 0.07, "C4": 1.07, "C5": -0.03, "C6": -0.04, "C7": -0.04, "C8": 0.37, "C9": 1.18, "C10": -0.04, "C11": 0.49, "C12": -0.01, "C13": -0.05, "C14": 0.47, "H1": 0.03, "H2": 0.39, "H3": 0.14, "H4": 0.05, "H5": 0.0, "H6": 0.0, "H7": 0.04, "H8": 0.39, "H9": 0.03, "H10": 0.1, "H11": 0.0, "H12": 0.0, "H13": 0.04, "H14": 0.02, "H15": 0.5, "H16": 0.01, "H17": 0.0, "N1": -0.69, "N2": -1.33, "N3": -0.93, "N4": -1.3, "N5": -1.27}, "mean_basin_volumes_Å3": {"C": 9.3, "H": 6.1, "N": 13.8}}, "structure": {"cell": {"a": 5.291, "b": 9.036, "c": 13.344, "alpha": 97.91, "beta": 102.33, "gamma": 95.69}, "sites": [["C", "2i", 0.0092, 0.2694, 0.2114], ["C", "2i", 0.0528, 0.2188, 0.0287], ["C", "2i", 0.1319, 0.7381, 0.9021], ["C", "2i", 0.1685, 0.5742, 0.6568], ["C", "2i", 0.2269, 0.5881, 0.9199], ["C", "2i", 0.3149, 0.8079, 0.2964], ["C", "2i", 0.3112, 0.0655, 0.7974], ["C", "2i", 0.3338, 0.8138, 0.6923], ["C", "2i", 0.3713, 0.1897, 0.4254], ["C", "2i", 0.3933, 0.2184, 0.8196], ["C", "2i", 0.3973, 0.9646, 0.3229], ["C", "2i", 0.4103, 0.9714, 0.7262], ["C", "2i", 0.4192, 0.7186, 0.2277], ["C", "2i", 0.4394, 0.734, 0.6184], ["H", "2i", 0.047, 0.7955, 0.0534], ["H", "2i", 0.0565, 0.8562, 0.5047], ["H", "2i", 0.0466, 0.4717, 0.6588], ["H", "2i", 0.099, 0.1676, 0.2229], ["H", "2i", 0.0618, 0.498, 0.902], ["H", "2i", 0.1299, 0.1141, 0.0439], ["H", "2i", 0.1672, 0.3638, 0.2338], ["H", "2i", 0.1813, 0.1354, 0.5924], ["H", "2i", 0.1635, 0.0192, 0.8335], ["H", "2i", 0.1718, 0.7611, 0.3348], ["H", "2i", 0.2192, 0.3073, 0.0427], ["H", "2i", 0.3013, 0.8259, 0.9202], ["H", "2i", 0.3084, 0.2891, 0.8722], ["H", "2i", 0.3287, 0.5933, 1.0008], ["H", "2i", 0.3332, 0.3835, 0.5199], ["H", "2i", 0.3584, 0.5977, 0.2113], ["H", "2i", 0.3598, 0.5567, 0.8705], ["N", "2i", 0.0949, 0.2085, 0.5484], ["N", "2i", 0.1582, 0.7084, 0.716], ["N", "2i", 0.2729, 0.2708, 0.4967], ["N", "2i", 0.2917, 0.0438, 0.3952], ["N", "2i", 0.3359, 0.5847, 0.5973]], "relaxed_in": "r²SCAN+rVV10", "starting_structure": "a measured one from the Crystallography Open Database"}, "ground_state": {"method": "r²SCAN+rVV10", "program": "our DFT code", "energy_above_hull_meV_per_atom": 163, "magnetic_order": "none"}, "run_times": {"this_property": ["Our DFT code, r²SCAN+rVV10 single point with Bader charges (72 atoms, 80 k-points): 34 s on 16 vCPUs (AMD EPYC)."]}}